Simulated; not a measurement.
{"material": "amorphous SiO₂/largely crystalline HfO₂ with an oxide layer of 75% Zr and 25% Ca", "family": "dipole layers between amorphous silica and largely crystalline hafnia", "design": {"dopant": "Zr", "codopant": "Ca", "share": 25}, "added_cations_1e14_per_cm2": {"Ca": 1.81, "Zr": 5.44}, "method": "Learned potentials made this structure. NEP89 quenched the two films, and PET-MAD relaxed them, and then, with every mass set to 25 u, melted the middle of the stack at 5000 K, held it at 3200 K for 4.5 ps, cooled it to 1400 K in 9 ps and then to 100 K, and relaxed it. r²SCAN at 500 eV (PAW, Γ point, dipole correction) then relaxed it for up to 12 steps, towards 0.12 eV/Å. Atoms tagged 0 stayed where the potentials put them, and those tagged 2 moved as one body. The undoped stacks' and crystalline oxides' values were calculated beforehand in the DFT code, with the same PAW files. A threshold shift is the vacuum step of a blank, which is the same stack with a layer of HfO₂, less this stack's.", "check_against_measurements": "This method missed its check: for six elements, differences between mean shifts were 0.32 V off, where 0.25 was allowed and predicting no change gives 0.44. That supports a large change's direction, and not its size. The other quantities are unchecked. No measured shift was compared for Ca. No measured shift was compared for Zr.", "limits": "There is no silicon channel, gate metal or fixed charge, and the layer was put at the interface by hand. The potentials have no explicit long-range electrostatics. PET-MAD's energies favour large dipoles more than r²SCAN's do, so it probably exaggerates differences between layers. The slab's free faces can set its gap. The melt's height is fixed by an assumed volume for each oxide, which the added thickness mostly repeats.", "note": "This is one small glass. Its step scatters from glass to glass by 0.6 to 1.2 V, depending on the layer, so only the mean of many is a prediction. A state's shares are as the DFT code divides it among the atoms, and another division would give other shares.", "zero_of_the_shifts": "The blank only adds HfO₂ to HfO₂, which should shift nothing, yet its vacuum step lies 0.26 ± 0.05 V from that of the stack with no layer, for an unknown cause. So the zero of these shifts is unsure by about that much, and those from the blank were mostly more negative than the measured ones.", "threshold_shift_of_all_cells_V": {"mean": -0.308, "standard_error": 0.065, "cells": 126, "mean_from_the_stack_with_no_layer": -0.053}, "r2SCAN": {"vacuum_step_hafnia_less_silica_eV": -1.127, "slab_gap_eV": 3.957, "highest_filled_state_shares": {"O": 0.95, "Si": 0.0, "Hf": 0.05, "Zr": 0.0, "Ca": 0.0}, "lowest_empty_state_shares": {"O": 0.38, "Si": 0.01, "Hf": 0.21, "Zr": 0.39, "Ca": 0.02}, "threshold_shift_V": -0.769, "largest_force_left_eV_per_angstrom": 0.053, "dopants": {"Ca": {"effective_coordination_number": 4.98, "oxygen_bond_angstrom": 2.366, "share_of_its_oxygens_on_Si": 0.92, "share_of_its_oxygens_on_Hf": 0.25}, "Zr": {"effective_coordination_number": 5.46, "oxygen_bond_angstrom": 2.093, "share_of_its_oxygens_on_Si": 0.41, "share_of_its_oxygens_on_Hf": 0.67}}, "Si_O_Si_bridges": 41, "oxygens_on_one_Si": 15, "O_O_bonds": 0}, "structure_from_the_learned_potentials": {"cell_angstrom": [10.5, 10.5, 29.0], "elements": "O O O O Si Si O Si Si Si Si O O Si O O O O Si O O O Si O O O Si Si O Si Si Si Si O O O O Si O O O Si O Si O O O O Si O O O O O O Si Si O Si O O O O O Si O O O O Si O O Hf O O O O O O O O O O O O O O Hf O Hf O Hf O O Hf O O O O O Hf Hf O Hf O O O O O Hf O Hf Hf Hf O Hf O Hf O Hf O O O O O O Hf Hf Hf O Hf O O O Hf Hf Hf O O O O Hf Hf O O Zr Zr Zr Zr O O O Zr O O O O Zr O O Ca Ca O O O O", "tags": "1110011010111111010010010010010001010111011110111000001101001110101001011121111211222112221122121211212122222221122212121212111222121121211211121111111111111111111111", "positions_angstrom": [[1.534, 3.279, 10.77], [10.042, 5.19, 16.068], [1.031, 2.843, 16.093], [1.158, 9.436, 7.292], [10.282, 9.322, 8.099], [7.739, 4.886, 11.441], [2.016, 6.343, 16.534], [3.871, 9.848, 6.607], [1.071, 2.905, 12.303], [7.702, 5.45, 6.558], [3.785, 0.213, 9.496], [4.487, 6.95, 11.099], [0.933, 5.844, 10.924], [0.261, 5.659, 12.378], [6.046, 1.654, 11.52], [10.033, 2.328, 12.317], [6.388, 6.367, 6.359], [9.409, 8.341, 12.598], [8.786, 3.986, 8.951], [4.925, 8.612, 6.437], [10.304, 4.435, 9.115], [4.45, 1.598, 8.928], [5.206, 7.167, 7.12], [7.686, 1.732, 13.455], [5.641, 7.363, 8.685], [8.546, 9.056, 5.519], [5.614, 6.5, 14.965], [4.771, 2.083, 7.415], [7.656, 3.997, 5.824], [1.199, 4.62, 9.869], [1.164, 9.407, 5.681], [3.706, 4.853, 8.015], [9.131, 0.048, 5.922], [4.818, 4.976, 9.227], [3.899, 6.18, 7.079], [8.147, 3.719, 10.395], [9.299, 10.493, 7.551], [9.275, 1.995, 13.71], [5.548, 10.002, 13.127], [5.474, 7.898, 17.816], [9.624, 7.906, 7.638], [1.173, 9.812, 10.868], [0.922, 4.354, 13.056], [6.404, 2.561, 12.818], [4.827, 10.051, 10.567], [0.422, 7.996, 5.273], [2.378, 0.257, 10.332], [6.882, 6.004, 10.698], [5.41, 6.35, 9.97], [3.931, 3.467, 7.183], [6.352, 2.299, 7.283], [4.395, 0.877, 6.372], [0.125, 0.099, 5.215], [2.744, 9.601, 5.422], [5.243, 2.4, 13.922], [0.466, 8.706, 12.937], [9.46, 7.758, 6.002], [1.714, 8.46, 11.75], [7.792, 2.586, 6.629], [8.871, 6.288, 5.782], [6.599, 7.002, 13.717], [6.879, 4.106, 12.602], [9.084, 5.464, 12.247], [8.246, 1.367, 5.639], [5.998, 0.013, 11.6], [8.867, 2.793, 7.84], [7.364, 9.694, 11.516], [2.251, 5.004, 8.714], [7.91, 5.144, 8.164], [10.064, 3.524, 16.052], [3.472, 9.816, 8.195], [0.158, 9.425, 9.665], [2.213, 2.39, 17.993], [8.189, 9.585, 20.123], [1.368, 9.539, 23.782], [9.052, 7.956, 15.218], [1.075, 0.137, 16.579], [6.346, 2.237, 16.203], [2.883, 6.258, 20.023], [6.61, 6.041, 23.785], [2.971, 9.597, 20.161], [6.26, 1.21, 18.902], [1.682, 7.789, 21.965], [9.425, 9.544, 23.732], [9.422, 6.048, 23.74], [3.259, 4.15, 17.626], [3.157, 2.3, 19.842], [5.463, 0.791, 23.354], [4.212, 4.298, 21.772], [8.054, 6.044, 22.263], [8.015, 7.792, 18.222], [4.306, 7.733, 19.675], [4.212, 0.791, 21.767], [6.938, 4.293, 21.969], [6.787, 6.084, 18.267], [6.937, 0.792, 21.969], [8.353, 6.089, 20.204], [4.168, 6.051, 23.73], [8.221, 4.605, 18.28], [0.781, 1.171, 18.928], [5.466, 4.293, 23.357], [4.402, 0.701, 19.705], [6.936, 7.793, 21.972], [4.139, 8.96, 16.588], [1.685, 0.791, 21.965], [9.464, 0.792, 21.779], [9.424, 2.542, 23.734], [6.611, 9.543, 23.785], [1.683, 4.295, 21.959], [2.8, 9.54, 22.249], [4.169, 9.544, 23.722], [9.517, 0.657, 19.636], [9.612, 9.831, 15.982], [0.22, 0.791, 23.36], [9.464, 4.295, 21.78], [5.462, 7.792, 23.358], [9.287, 3.39, 14.58], [0.22, 4.292, 23.361], [0.174, 8.42, 17.255], [0.218, 7.79, 23.363], [8.687, 0.025, 17.737], [1.366, 6.037, 23.783], [0.188, 9.378, 19.84], [1.367, 2.544, 23.776], [3.383, 2.142, 16.091], [0.197, 6.255, 19.175], [7.302, 2.725, 17.948], [2.803, 6.042, 22.252], [8.052, 9.543, 22.261], [4.17, 2.543, 23.721], [9.622, 4.476, 19.658], [6.611, 2.542, 23.781], [0.892, 3.884, 18.754], [5.765, 10.118, 16.741], [8.055, 2.542, 22.26], [9.46, 7.774, 19.632], [2.802, 2.544, 22.247], [5.621, 6.27, 19.779], [8.626, 2.53, 19.889], [9.465, 7.789, 21.779], [7.639, 10.067, 14.903], [2.02, 5.585, 18.374], [6.874, 9.518, 18.41], [4.212, 7.791, 21.769], [2.949, 8.166, 18.024], [7.666, 8.759, 13.348], [4.723, 3.637, 16.148], [1.989, 1.069, 15.018], [5.803, 0.632, 14.974], [0.398, 10.29, 12.203], [0.924, 9.016, 14.501], [2.011, 1.972, 13.205], [1.59, 9.694, 18.437], [9.11, 2.669, 17.03], [10.029, 0.885, 14.612], [0.619, 6.833, 13.444], [3.328, 0.375, 17.971], [0.459, 7.074, 15.669], [6.682, 6.167, 16.143], [4.808, 5.11, 14.779], [8.298, 5.579, 14.61], [3.888, 8.233, 12.647], [5.513, 9.428, 19.868], [5.863, 4.154, 17.774], [4.524, 7.701, 15.073], [3.701, 10.307, 15.054]]}, "structure_after_r2SCAN": {"cell_angstrom": [10.5, 10.5, 29.0], "elements": "O O O O Si Si O Si Si Si Si O O Si O O O O Si O O O Si O O O Si Si O Si Si Si Si O O O O Si O O O Si O Si O O O O Si O O O O O O Si Si O Si O O O O O Si O O O O Si O O Hf O O O O O O O O O O O O O O Hf O Hf O Hf O O Hf O O O O O Hf Hf O Hf O O O O O Hf O Hf Hf Hf O Hf O Hf O Hf O O O O O O Hf Hf Hf O Hf O O O Hf Hf Hf O O O O Hf Hf O O Zr Zr Zr Zr O O O Zr O O O O Zr O O Ca Ca O O O O", "tags": "1110011010111111010010010010010001010111011110111000001101001110101001011121111211222112221122121211212122222221122212121212111222121121211211121111111111111111111111", "positions_angstrom": [[1.484, 3.382, 10.761], [9.819, 5.403, 15.939], [0.8, 3.054, 15.997], [1.158, 9.436, 7.292], [10.282, 9.322, 8.099], [7.693, 4.983, 11.382], [1.79, 6.548, 16.422], [3.871, 9.848, 6.607], [0.954, 3.049, 12.267], [7.702, 5.45, 6.558], [3.736, 0.244, 9.478], [4.388, 6.935, 11.042], [0.85, 5.952, 10.864], [0.17, 5.799, 12.323], [5.923, 1.804, 11.403], [9.909, 2.489, 12.248], [6.388, 6.367, 6.359], [9.299, 8.514, 12.517], [8.786, 3.986, 8.951], [4.925, 8.612, 6.437], [10.292, 4.465, 9.074], [4.45, 1.598, 8.928], [5.206, 7.167, 7.12], [7.516, 1.886, 13.359], [5.641, 7.363, 8.685], [8.546, 9.056, 5.519], [5.391, 6.743, 14.85], [4.771, 2.083, 7.415], [7.656, 3.997, 5.824], [1.164, 4.703, 9.847], [1.164, 9.407, 5.681], [3.706, 4.853, 8.015], [9.131, 0.048, 5.922], [4.823, 4.967, 9.215], [3.899, 6.18, 7.079], [8.127, 3.775, 10.394], [9.299, 10.493, 7.551], [9.104, 2.173, 13.617], [5.473, 10.182, 13.07], [5.217, 8.168, 17.706], [9.624, 7.906, 7.638], [1.123, 9.916, 10.842], [0.818, 4.498, 13.015], [6.246, 2.727, 12.703], [4.74, 10.084, 10.582], [0.422, 7.996, 5.273], [2.314, 0.354, 10.268], [6.847, 6.094, 10.64], [5.363, 6.363, 9.95], [3.931, 3.467, 7.183], [6.352, 2.299, 7.283], [4.395, 0.877, 6.372], [0.125, 0.099, 5.215], [2.744, 9.601, 5.422], [5.066, 2.584, 13.777], [0.355, 8.848, 12.883], [9.46, 7.758, 6.002], [1.652, 8.586, 11.741], [7.792, 2.586, 6.629], [8.871, 6.288, 5.782], [6.382, 7.24, 13.604], [6.773, 4.258, 12.527], [9.0, 5.603, 12.193], [8.246, 1.367, 5.639], [5.929, 0.168, 11.542], [8.867, 2.793, 7.84], [7.309, 9.885, 11.458], [2.251, 5.004, 8.714], [7.91, 5.144, 8.164], [9.843, 3.741, 15.935], [3.472, 9.816, 8.195], [0.126, 9.453, 9.66], [1.963, 2.646, 17.891], [7.936, 9.86, 19.998], [1.1, 9.822, 23.652], [8.826, 8.153, 15.084], [0.852, 0.333, 16.491], [6.114, 2.503, 16.086], [2.631, 6.526, 19.913], [6.343, 6.324, 23.654], [2.715, 9.864, 20.035], [6.006, 1.477, 18.775], [1.415, 8.072, 21.835], [9.158, 9.827, 23.602], [9.154, 6.331, 23.609], [3.025, 4.402, 17.541], [2.907, 2.558, 19.721], [5.195, 1.074, 23.223], [3.945, 4.581, 21.642], [7.787, 6.327, 22.132], [7.759, 8.07, 18.092], [4.054, 7.999, 19.554], [3.945, 1.074, 21.637], [6.671, 4.576, 21.839], [6.544, 6.349, 18.161], [6.67, 1.075, 21.838], [8.086, 6.369, 20.058], [3.901, 6.334, 23.6], [7.99, 4.881, 18.131], [0.54, 1.42, 18.809], [5.199, 4.576, 23.226], [4.154, 0.966, 19.584], [6.669, 8.076, 21.841], [3.9, 9.212, 16.475], [1.418, 1.074, 21.834], [9.197, 1.076, 21.648], [9.157, 2.825, 23.603], [6.344, 9.826, 23.654], [1.416, 4.578, 21.829], [2.533, 9.823, 22.118], [3.902, 9.827, 23.592], [9.276, 0.929, 19.515], [9.378, 10.046, 15.913], [-0.048, 1.074, 23.229], [9.196, 4.578, 21.649], [5.195, 8.075, 23.227], [9.083, 3.581, 14.458], [-0.047, 4.574, 23.23], [-0.096, 8.626, 17.176], [-0.05, 8.073, 23.233], [8.452, 0.29, 17.628], [1.099, 6.32, 23.653], [-0.07, 9.649, 19.73], [1.1, 2.828, 23.646], [3.161, 2.382, 16.008], [-0.051, 6.514, 19.064], [7.062, 2.997, 17.828], [2.536, 6.325, 22.121], [7.785, 9.826, 22.131], [3.902, 2.826, 23.591], [9.365, 4.752, 19.531], [6.344, 2.825, 23.65], [0.634, 4.14, 18.635], [5.538, 10.37, 16.627], [7.787, 2.825, 22.129], [9.208, 8.041, 19.494], [2.534, 2.827, 22.116], [5.363, 6.538, 19.66], [8.373, 2.804, 19.752], [9.198, 8.072, 21.648], [7.483, 10.281, 14.863], [1.776, 5.831, 18.28], [6.623, 9.79, 18.303], [3.944, 8.074, 21.639], [2.685, 8.397, 17.899], [7.566, 8.949, 13.306], [4.472, 3.892, 16.05], [1.804, 1.251, 14.949], [5.647, 0.861, 14.877], [0.334, 10.434, 12.148], [0.752, 9.167, 14.46], [1.893, 2.112, 13.147], [1.348, 9.929, 18.341], [8.865, 2.917, 16.914], [9.85, 1.064, 14.52], [0.492, 6.989, 13.375], [3.096, 0.605, 17.854], [0.249, 7.291, 15.58], [6.455, 6.439, 16.034], [4.598, 5.344, 14.66], [8.069, 5.778, 14.513], [3.875, 8.372, 12.49], [5.26, 9.699, 19.754], [5.62, 4.419, 17.662], [4.3, 7.94, 14.968], [3.523, 10.555, 14.936]]}, "run_times": ["melt and quench of 2 cells with the learned potential PET-MAD, 64 runs (166 atoms): 1,982 to 6,646 s each on 4 vCPUs (AMD EPYC, Intel Xeon).", "r²SCAN relaxation, 126 runs (166 atoms): 110 to 870 s each on 16 vCPUs (AMD EPYC, Intel Xeon).", "HSE06 single point, 4 runs (166 atoms): 451 to 991 s each on 16 vCPUs (AMD EPYC, Intel Xeon)."]}